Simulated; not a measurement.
{"material": "amorphous SiO₂/largely crystalline HfO₂ with an oxide layer of 50% In and 50% Sr", "family": "dipole layers between amorphous silica and largely crystalline hafnia", "design": {"dopant": "Sr", "codopant": "In", "share": 50}, "added_cations_1e14_per_cm2": {"In": 3.63, "Sr": 3.63}, "method": "Learned potentials made this structure. NEP89 quenched the two films, and PET-MAD relaxed them, and then, with every mass set to 25 u, melted the middle of the stack at 5000 K, held it at 3200 K for 4.5 ps, cooled it to 1400 K in 9 ps and then to 100 K, and relaxed it. r²SCAN at 500 eV (PAW, Γ point, dipole correction) then relaxed it for up to 12 steps, towards 0.12 eV/Å. Atoms tagged 0 stayed where the potentials put them, and those tagged 2 moved as one body. The undoped stacks' and crystalline oxides' values were calculated beforehand in the DFT code, with the same PAW files. A threshold shift is the vacuum step of a blank, which is the same stack with a layer of HfO₂, less this stack's.", "check_against_measurements": "This method missed its check: for six elements, differences between mean shifts were 0.32 V off, where 0.25 was allowed and predicting no change gives 0.44. That supports a large change's direction, and not its size. The other quantities are unchecked. No measured shift was compared for In. Measured with Sr alone, in other stacks: the most negative of five caps of unknown dose (Kirsch et al., Applied Physics Letters, 2008), whose shifts were 0.25 to 0.6 V in size (Sivasubramani et al., VLSI Symposium 2007).", "limits": "There is no silicon channel, gate metal or fixed charge, and the layer was put at the interface by hand. The potentials have no explicit long-range electrostatics. PET-MAD's energies favour large dipoles more than r²SCAN's do, so it probably exaggerates differences between layers. The slab's free faces can set its gap. The melt's height is fixed by an assumed volume for each oxide, which the added thickness mostly repeats.", "note": "This is one small glass. Its step scatters from glass to glass by 0.6 to 1.2 V, depending on the layer, so only the mean of many is a prediction. A state's shares are as the DFT code divides it among the atoms, and another division would give other shares.", "zero_of_the_shifts": "The blank only adds HfO₂ to HfO₂, which should shift nothing, yet its vacuum step lies 0.26 ± 0.05 V from that of the stack with no layer, for an unknown cause. So the zero of these shifts is unsure by about that much, and those from the blank were mostly more negative than the measured ones.", "threshold_shift_of_all_cells_V": {"mean": -0.814, "standard_error": 0.07, "cells": 127, "mean_from_the_stack_with_no_layer": -0.549}, "r2SCAN": {"vacuum_step_hafnia_less_silica_eV": -1.016, "slab_gap_eV": 3.543, "highest_filled_state_shares": {"O": 0.93, "Si": 0.0, "Hf": 0.0, "Sr": 0.02, "In": 0.04}, "lowest_empty_state_shares": {"O": 0.58, "Si": 0.08, "Hf": 0.04, "Sr": 0.03, "In": 0.28}, "threshold_shift_V": -0.61, "largest_force_left_eV_per_angstrom": 0.098, "dopants": {"In": {"effective_coordination_number": 4.52, "oxygen_bond_angstrom": 2.14, "share_of_its_oxygens_on_Si": 0.67, "share_of_its_oxygens_on_Hf": 0.2}, "Sr": {"effective_coordination_number": 6.26, "oxygen_bond_angstrom": 2.602, "share_of_its_oxygens_on_Si": 0.56, "share_of_its_oxygens_on_Hf": 0.56}}, "Si_O_Si_bridges": 41, "oxygens_on_one_Si": 14, "O_O_bonds": 0}, "structure_from_the_learned_potentials": {"cell_angstrom": [10.5, 10.5, 29.0], "elements": "O Si O O O O O O O O O O O Si Si Si O O Si Si O O O O Si Si O Si Si O Si O Si O O O O Si O Si Si O O O Si O O O O O Si O O O O O O O Si O Si O Si O O Si Si Si Si O O O O Hf O O O Hf O O O Hf O O Hf O O Hf Hf O O Hf O O O O Hf O O O O Hf Hf O Hf O Hf Hf O Hf O O O Hf O O Hf O O Hf O O O Hf Hf O Hf O O O O Hf Hf O O Hf O O O O O Hf O O Sr In Sr In O O O O Sr In O Sr O O O O In O", "tags": "100110001110111100110010000011100110110001111101011010011110000111001100121121222111221122211111122121222221211212221121221121112212211221112221111111111111111111", "positions_angstrom": [[7.057, 9.933, 11.835], [8.002, 7.991, 6.09], [7.133, 3.147, 7.461], [7.924, 6.364, 9.46], [10.342, 6.686, 11.483], [8.863, 3.274, 5.553], [6.727, 7.056, 5.703], [1.797, 2.548, 8.54], [9.393, 8.947, 12.647], [1.364, 2.233, 13.955], [2.428, 4.485, 13.273], [3.029, 1.208, 6.626], [8.502, 3.422, 15.383], [5.564, 0.24, 11.864], [0.635, 1.186, 15.006], [1.256, 3.418, 12.789], [7.755, 9.486, 5.428], [6.931, 1.698, 5.204], [3.679, 5.324, 12.531], [1.479, 1.793, 9.994], [6.109, 5.636, 7.836], [7.339, 0.576, 7.564], [9.404, 3.925, 10.108], [2.779, 5.827, 8.441], [5.842, 5.8, 6.249], [6.678, 1.872, 8.331], [9.803, 2.257, 8.009], [6.895, 0.259, 6.006], [3.493, 9.722, 9.671], [10.274, 4.059, 12.993], [0.08, 7.682, 12.718], [10.271, 7.116, 8.221], [10.006, 3.238, 6.69], [1.567, 8.284, 12.688], [4.786, 4.132, 12.338], [5.298, 10.439, 6.008], [6.202, 4.346, 10.148], [6.088, 3.529, 11.61], [10.113, 4.796, 7.136], [2.876, 5.554, 6.842], [8.895, 7.682, 8.879], [7.695, 1.928, 9.648], [7.512, 3.839, 12.301], [4.722, 10.095, 10.646], [8.095, 8.59, 11.653], [9.485, 1.102, 14.69], [8.03, 8.326, 7.674], [3.078, 5.808, 11.092], [1.516, 6.285, 6.257], [4.672, 10.486, 13.194], [8.068, 1.892, 15.25], [4.183, 9.732, 8.173], [5.881, 1.857, 11.548], [0.881, 2.665, 6.041], [4.234, 6.1, 6.118], [8.784, 8.705, 10.129], [2.334, 0.385, 9.926], [2.947, 8.199, 9.832], [3.452, 6.64, 9.752], [3.01, 3.944, 6.648], [10.464, 6.344, 6.797], [6.355, 4.455, 5.434], [4.367, 0.51, 7.211], [1.732, 2.734, 11.338], [10.351, 1.467, 10.237], [6.356, 5.795, 9.389], [2.219, 2.569, 6.96], [7.271, 3.165, 5.848], [9.263, 2.5, 9.484], [5.1, 6.743, 9.807], [9.401, 7.14, 5.791], [5.075, 1.674, 8.114], [7.607, 4.914, 19.441], [9.327, 10.025, 23.368], [10.058, 5.637, 16.706], [7.665, 10.224, 19.838], [5.827, 8.561, 21.975], [9.264, 3.879, 19.878], [2.327, 0.784, 21.788], [2.328, 3.31, 21.977], [7.578, 0.818, 23.744], [9.244, 5.258, 14.948], [4.059, 2.686, 20.157], [0.382, 5.051, 19.536], [7.576, 7.443, 22.265], [4.076, 6.069, 23.736], [5.585, 0.152, 18.624], [4.174, 1.5, 18.166], [2.328, 10.026, 23.37], [4.078, 8.877, 23.796], [9.325, 0.779, 21.785], [5.985, 8.981, 19.745], [5.677, 7.829, 18.173], [2.585, 0.249, 18.626], [9.301, 2.614, 18.382], [0.839, 1.703, 16.498], [7.614, 1.27, 18.529], [4.078, 0.819, 23.74], [2.328, 8.559, 21.977], [9.533, 7.931, 17.951], [5.828, 6.035, 21.783], [0.574, 1.31, 18.479], [4.077, 2.194, 22.269], [9.327, 3.304, 21.98], [5.828, 4.778, 23.365], [7.574, 3.629, 23.795], [4.076, 7.445, 22.266], [2.189, 9.129, 19.761], [7.576, 8.877, 23.791], [3.964, 6.733, 18.073], [6.836, 8.91, 15.233], [0.579, 3.626, 23.795], [0.507, 10.249, 19.931], [5.828, 10.028, 23.368], [9.329, 8.556, 21.977], [0.575, 6.067, 23.745], [9.344, 9.1, 19.595], [4.035, 8.212, 20.157], [9.331, 6.028, 21.784], [2.377, 4.054, 19.593], [2.322, 6.033, 21.786], [4.078, 3.628, 23.794], [4.31, 1.504, 16.208], [0.596, 6.567, 18.22], [0.577, 7.439, 22.27], [7.51, 7.143, 11.991], [5.861, 3.916, 19.854], [4.314, 5.206, 19.424], [0.578, 8.876, 23.796], [7.577, 6.07, 23.736], [7.474, 1.11, 16.534], [2.327, 4.777, 23.368], [7.576, 2.191, 22.27], [2.293, 5.392, 17.921], [9.416, 0.113, 18.093], [0.578, 2.191, 22.269], [5.827, 3.311, 21.974], [7.624, 7.78, 20.136], [7.576, 6.173, 15.224], [0.581, 7.719, 20.101], [5.83, 0.785, 21.788], [9.328, 4.776, 23.368], [0.575, 0.816, 23.74], [2.224, 7.928, 18.104], [7.557, 6.474, 17.654], [5.571, 0.08, 15.203], [3.09, 3.849, 15.874], [2.798, 9.213, 13.955], [4.144, 8.845, 15.376], [10.178, 6.952, 14.142], [1.121, 10.178, 14.784], [6.999, 1.452, 14.124], [9.191, 9.026, 15.448], [5.586, 7.237, 14.921], [2.493, 2.828, 18.101], [8.588, 1.51, 12.291], [4.646, 5.954, 16.423], [4.233, 6.473, 13.487], [0.711, 2.601, 20.132], [7.542, 2.508, 20.249], [8.808, 5.346, 11.482], [5.908, 2.786, 18.254]]}, "structure_after_r2SCAN": {"cell_angstrom": [10.5, 10.5, 29.0], "elements": "O Si O O O O O O O O O O O Si Si Si O O Si Si O O O O Si Si O Si Si O Si O Si O O O O Si O Si Si O O O Si O O O O O Si O O O O O O O Si O Si O Si O O Si Si Si Si O O O O Hf O O O Hf O O O Hf O O Hf O O Hf Hf O O Hf O O O O Hf O O O O Hf Hf O Hf O Hf Hf O Hf O O O Hf O O Hf O O Hf O O O Hf Hf O Hf O O O O Hf Hf O O Hf O O O O O Hf O O Sr In Sr In O O O O Sr In O Sr O O O O In O", "tags": "100110001110111100110010000011100110110001111101011010011110000111001100121121222111221122211111122121222221211212221121221121112212211221112221111111111111111111", "positions_angstrom": [[7.201, 9.935, 11.792], [8.002, 7.991, 6.09], [7.133, 3.147, 7.461], [7.924, 6.36, 9.454], [10.399, 6.585, 11.398], [8.863, 3.274, 5.553], [6.727, 7.056, 5.703], [1.797, 2.548, 8.54], [9.568, 8.832, 12.607], [1.711, 2.125, 13.876], [2.567, 4.464, 13.254], [3.029, 1.208, 6.626], [8.827, 3.203, 15.38], [5.688, 0.195, 11.822], [1.0, 0.962, 14.823], [1.46, 3.334, 12.773], [7.755, 9.486, 5.428], [6.931, 1.698, 5.204], [3.769, 5.327, 12.48], [1.53, 1.77, 9.976], [6.109, 5.636, 7.836], [7.339, 0.576, 7.564], [9.432, 3.899, 10.131], [2.779, 5.827, 8.441], [5.842, 5.8, 6.249], [6.678, 1.872, 8.331], [9.803, 2.257, 8.009], [6.895, 0.259, 6.006], [3.543, 9.71, 9.681], [10.463, 3.904, 13.023], [0.258, 7.561, 12.629], [10.271, 7.116, 8.221], [10.006, 3.238, 6.69], [1.762, 8.117, 12.527], [4.898, 4.14, 12.359], [5.298, 10.439, 6.008], [6.244, 4.331, 10.142], [6.169, 3.501, 11.603], [10.113, 4.796, 7.136], [2.876, 5.554, 6.842], [8.895, 7.682, 8.879], [7.714, 1.922, 9.638], [7.599, 3.818, 12.275], [4.817, 10.094, 10.597], [8.211, 8.571, 11.68], [9.851, 0.96, 14.505], [8.03, 8.326, 7.674], [3.116, 5.727, 11.044], [1.516, 6.285, 6.257], [4.846, 10.347, 13.147], [8.436, 1.673, 15.173], [4.183, 9.732, 8.173], [5.943, 1.838, 11.561], [0.881, 2.665, 6.041], [4.234, 6.1, 6.118], [8.837, 8.685, 10.13], [2.382, 0.365, 9.926], [2.993, 8.188, 9.844], [3.468, 6.623, 9.744], [3.01, 3.944, 6.648], [10.464, 6.344, 6.797], [6.355, 4.455, 5.434], [4.367, 0.51, 7.211], [1.851, 2.708, 11.293], [10.402, 1.459, 10.219], [6.361, 5.783, 9.385], [2.219, 2.569, 6.96], [7.271, 3.165, 5.848], [9.287, 2.489, 9.482], [5.116, 6.73, 9.81], [9.401, 7.14, 5.791], [5.075, 1.674, 8.114], [8.142, 4.506, 19.249], [9.86, 9.623, 23.156], [10.552, 5.289, 16.498], [8.172, 9.815, 19.654], [6.36, 8.159, 21.763], [9.799, 3.475, 19.679], [2.86, 0.382, 21.576], [2.861, 2.907, 21.765], [8.111, 0.416, 23.532], [9.627, 5.0, 14.781], [4.586, 2.308, 19.953], [0.896, 4.66, 19.315], [8.109, 7.04, 22.053], [4.609, 5.667, 23.524], [6.08, -0.253, 18.435], [4.686, 1.136, 18.03], [2.861, 9.624, 23.158], [4.611, 8.475, 23.584], [9.858, 0.376, 21.573], [6.496, 8.566, 19.529], [6.196, 7.429, 17.937], [3.106, -0.136, 18.442], [9.818, 2.197, 18.207], [1.274, 1.387, 16.333], [8.125, 0.87, 18.37], [4.611, 0.417, 23.528], [2.861, 8.157, 21.765], [10.024, 7.544, 17.777], [6.361, 5.633, 21.571], [1.103, 0.917, 18.302], [4.61, 1.792, 22.057], [9.86, 2.902, 21.768], [6.36, 4.376, 23.153], [8.107, 3.226, 23.583], [4.609, 7.043, 22.054], [2.712, 8.731, 19.549], [8.109, 8.474, 23.58], [4.459, 6.363, 17.81], [7.218, 8.703, 14.944], [1.112, 3.224, 23.583], [1.035, 9.85, 19.737], [6.361, 9.625, 23.156], [9.862, 8.154, 21.765], [1.108, 5.665, 23.533], [9.86, 8.705, 19.417], [4.555, 7.799, 19.936], [9.864, 5.626, 21.572], [2.89, 3.69, 19.391], [2.855, 5.631, 21.574], [4.611, 3.226, 23.582], [4.756, 1.241, 16.078], [1.104, 6.194, 18.006], [1.11, 7.037, 22.058], [7.543, 7.15, 12.009], [6.392, 3.537, 19.658], [4.864, 4.812, 19.148], [1.111, 8.473, 23.584], [8.11, 5.668, 23.524], [7.99, 0.702, 16.383], [2.86, 4.375, 23.156], [8.109, 1.789, 22.058], [2.803, 5.015, 17.726], [9.932, -0.297, 17.907], [1.111, 1.788, 22.057], [6.36, 2.909, 21.762], [8.14, 7.371, 19.925], [7.94, 5.912, 15.04], [1.113, 7.319, 19.895], [6.363, 0.383, 21.576], [9.86, 4.374, 23.156], [1.108, 0.414, 23.528], [2.722, 7.56, 17.873], [8.075, 6.068, 17.492], [5.915, -0.194, 15.054], [3.515, 3.435, 15.689], [3.138, 8.798, 13.837], [4.519, 8.579, 15.278], [10.454, 6.806, 14.052], [1.487, 9.971, 14.537], [7.29, 1.334, 14.086], [9.541, 8.878, 15.412], [5.999, 7.014, 14.716], [2.982, 2.44, 17.931], [8.736, 1.501, 12.233], [5.041, 5.634, 16.113], [4.35, 6.562, 13.318], [1.233, 2.216, 19.939], [8.072, 2.116, 20.056], [8.778, 5.376, 11.413], [6.453, 2.383, 18.081]]}, "run_times": ["melt and quench of 2 cells with the learned potential PET-MAD, 64 runs (162 atoms): 3,182 to 5,678 s each on 4 vCPUs (AMD EPYC, Intel Xeon).", "r²SCAN relaxation, 128 runs (162 atoms): 132 to 921 s each on 16 vCPUs (AMD EPYC, Intel Xeon).", "HSE06 single point, 4 runs (162 atoms): 503 to 770 s each on 16 vCPUs (AMD EPYC)."]}